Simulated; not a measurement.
{"formula": "Ba6Au2Al", "space_group": "Immm", "property": "relaxed structure and formation energy", "method": {"name": "r²SCAN", "program": "dft", "known_error": "On alloys and other crystals with few anions or none in our tests, it missed measured formation enthalpies by 0.05 eV per atom and volumes by 1.5% on average. Its competing phases and elements may have used any of our builds. Put on one zero, their energies agreed within 0.13 meV per atom in nine of ten, but about one magnetic run in fifty ended in another state."}, "notes": ["The values with spin–orbit coupling rest on a further run, with no atom moved and the spins started along c. All the others leave it out.", "The hull is built from a list of measured and predicted phases of these elements, in the same method. Most of those were relaxed by a learned potential and then loosely by DFT, which in a few left the potential's cell as it was.", "In our tests the cohesive energies of 22 transition metals missed by 0.4 eV per atom on average, and a compound carries its elements' errors in proportion.", "The states at the Fermi level are averaged over about 0.1 eV.", "A label such as Ba1 counts that element's sites, in the structure's order.", "The formation energy is relative to bcc Ba, fcc Au and fcc Al.", "Our list of phases has no other structure of this formula, so none was compared.", "r²SCAN can give a metal moments that are too large, or that the real one lacks, and can choose the wrong order."], "structure": {"cell": {"a": 10.843, "b": 11.66, "c": 11.97}, "sites": [["Ba", "8l", 0, 0.3196, 0.2427], ["Ba", "8m", 0.1864, 0, 0.1591], ["Ba", "8n", 0.2804, 0.3293, 0], ["Au", "4g", 0, 0.1794, 0], ["Au", "4i", 0, 0, 0.3771], ["Al", "2b", 0, 0.5, 0.5], ["Al", "2d", 0.5, 0, 0.5]], "relaxed_in": "r²SCAN", "before_relaxation": {"source": "a guess, made by putting other elements into a known structure and scaling its cell", "space_group": "Immm", "cell": {"a": 10.851, "b": 11.702, "c": 11.822}, "sites": [["Ba", "8l", 0, 0.3141, 0.2449], ["Ba", "8m", 0.1884, 0, 0.1671], ["Ba", "8n", 0.2779, 0.3252, 0], ["Au", "4g", 0, 0.1725, 0], ["Au", "4i", 0, 0, 0.3957], ["Al", "2b", 0, 0.5, 0.5], ["Al", "2d", 0.5, 0, 0.5]]}}, "values": {"formation_energy_eV_per_atom": -0.402, "energy_above_hull_meV_per_atom": 39, "cohesive_energy_eV_per_atom": 2.92, "band_gap_eV": 0.0, "states_at_fermi_level_per_eV_per_atom": 0.77, "unenhanced_sommerfeld_coefficient_mJ_per_K2_per_mol_of_atoms": 1.81, "density_g_per_cm3": 5.46, "volume_Å3_per_atom": 42.04, "magnetic_order": "ferromagnetic", "kind_of_order_is_decided_in_this_method": true, "net_moment_μB_per_formula_unit": 0.27, "formation_energy_with_spin_orbit_eV_per_atom": -0.401, "band_gap_with_spin_orbit_eV": 0.0, "states_at_fermi_level_with_spin_orbit_per_eV_per_atom": 0.79, "dimensions_of_bonding": 3, "is_polar": false, "nearest_neighbours_Å": {"Au–Au": 2.94, "Ba–Au": 3.3, "Ba–Al": 3.59}, "neighbours": {"Ba1": "2 Au at 3.33 and 4.06 Å, 2 Al at 3.59 and 3.73 Å and 9 Ba at 4.17 to 4.36 Å", "Ba2": "3 Au (1 at 3.30 and 2 at 3.48 Å), 8 Ba at 3.81 to 4.41 Å and 1 Al at 3.90 Å", "Ba3": "3 Au (2 at 3.43 and 1 at 3.51 Å), 1 Al at 3.63 Å and 7 Ba at 3.98 to 4.41 Å", "Au1": "8 Ba (2 at 3.33, 4 at 3.48 and 2 at 3.51 Å)", "Au2": "1 Au at 2.94 Å and 8 Ba (2 at 3.30, 4 at 3.43 and 2 at 4.06 Å)", "Al1": "8 Ba (4 at 3.73 and 4 at 3.90 Å)", "Al2": "8 Ba (4 at 3.59 and 4 at 3.63 Å)"}, "shortest_distances_of_other_pairs_Å": {"Au–Al": 3.74}, "lowest_mixture_of_other_formulas": [{"formula": "Ba3Au", "space_group": "P6_322", "share_of_atoms": 0.762, "formation_energy_eV_per_atom": -0.436, "structure_is_from": "our own calculations"}, {"formula": "Ba4Al5", "space_group": "P6_3/mmc", "share_of_atoms": 0.143, "formation_energy_eV_per_atom": -0.292, "structure_is_from": "the Materials Project"}, {"formula": "BaAuAl", "space_group": "P2_13", "share_of_atoms": 0.095, "formation_energy_eV_per_atom": -0.702, "structure_is_from": "OQMD"}], "energy_above_that_mixture_meV_per_atom": 39}, "notes_on_the_results": {"notes": ["DFT reaches this structure both by itself and after a learned potential has taken the relaxation's first steps. No distortion of lower symmetry was looked for, except any that an order of spins or orbitals brings, so the crystal may be unstable against one."]}, "run_times": {"relaxation_and_ground_state": ["The learned potential PET-MAD, first guess at the structure, which DFT may not use (18 atoms): 15 s on 4 vCPUs (AMD EPYC).", "r²SCAN single point, 3 runs (18 atoms): from 36 s (45 k-points, light settings) to 3.5 min (16 k-points, spin-polarised) on 4 vCPUs (Intel Xeon), summing to 5.6 min.", "r²SCAN single point, 5 runs (spin-polarised, light settings): from 36 s (18 atoms, 45 k-points) to 4.9 min (36 atoms, 32 k-points) on 16 vCPUs (Intel Xeon), summing to 10 min.", "r²SCAN relaxation, 5 runs (18 atoms): from 33 s (3×3×3 k-mesh, spin-polarised, 4 steps) to 2.7 min (5×5×5 k-mesh, spin-polarised, 2 steps) on 16 vCPUs, summing to 6.7 min.", "r²SCAN single point with band energies (18 atoms, 5×5×5 k-mesh, bands at 70 k-points, spin-polarised): 3.6 min on 16 vCPUs (Intel Xeon).", "r²SCAN single point with density of states (18 atoms, 3×3×3 k-mesh, 6×6×6 k-mesh for the density of states, spin-polarised): 22 s on 16 vCPUs (AMD EPYC).", "r²SCAN+SOC single point with density of states (18 atoms, 3×3×3 k-mesh, 6×6×6 k-mesh for the density of states): 3.3 min on 16 vCPUs (Intel Xeon).", "Together these used 6.8 vCPU-hours."]}}